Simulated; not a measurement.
{"formula": "Ba2CdB6O12", "space_group": "R-3", "property": "lattice thermal conductivity", "of": {"temperature_K": 600}, "method": {"name": "the phonons' Boltzmann equation with three-phonon, four-phonon and isotope scattering, and wave-like tunnelling between branches, on forces from r²SCAN", "program": "The DFT code, phono3py 4.13 and FourPhonon 1.3, with our own scripts for the force constants", "known_error": "In our tests near 300 K, some in PBEsol, crystals that were too anharmonic for this method or had imaginary modes came out at 0.3 to 4 times the measured value."}, "notes": ["The crystal is taken as perfectly ordered, and any mixing of its elements on one kind of site, as in a solid solution, would usually lower the conductivity, and greatly if their masses differ widely.", "An element's sites are numbered in the order in which the structure lists them.", "Wavevectors q are in the reciprocal axes of the conventional cell.", "The remaining notes are on the crystal's structure and ground state.", "The gap in r²SCAN is typically 20 to 30% too narrow, by our tests."], "caution": "Some of these results are doubtful; see the notes after them.", "values": {"conductivity_W_per_m_K": null}, "structure": {"cell": {"a": 7.161, "c": 17.268}, "sites": [["Ba", "6c", 0, 0, 0.2092], ["Cd", "3a", 0, 0, 0], ["B", "18f", 0.0478, 0.2187, 0.5861], ["O", "18f", 0.0008, 0.2488, 0.9141], ["O", "18f", 0.0455, 0.211, 0.4119]], "relaxed_in": "r²SCAN", "starting_structure": "a calculated one from the Materials Project"}, "ground_state": {"method": "r²SCAN", "program": "dft", "energy_above_hull_meV_per_atom": 0, "magnetic_order": "none"}, "notes_on_the_results": {"notes": ["The conductivity isn't settled, since the calculation gives its phonons a mean width of 12.4% of their frequencies, which is too wide for the method, whose limit is 8%. That width may be the method's error, since the crystal has stiff bonds, with phonons up to 1537 cm⁻¹, and where such bonds swing, as in a molecular ion, this method can overstate four-phonon scattering. Without four-phonon scattering, whose calculated rates are unsure once they are so high, the mean width would be 4.1%. The fitted force constants give no imaginary phonon.", "The solution itself came to 1.13 W/(m K), as a mean over directions. That and the figures below may be far off, and count as no values. In our tests, crystals that were too anharmonic mostly came out at 0.4 to 0.9 times their measured conductivities, but CuI at 4 times. The force constants were fitted to the forces in 68 randomly displaced supercells, with Born charges found by perturbation theory with r²SCAN.", "By direction, the solution came to 1.32 W/(m K) in the plane of a and b, and 0.75 along c.", "The heat capacity is 2.79 MJ/(m³ K). In displacements as large as classical thermal motion's, the cubic forces are 19% of the harmonic ones. The strongest bonds set that figure, which says little of a loosely held atom. Over all the modes, most of which carry little heat, the phonons' widths are on average 12.4% of their frequencies, and would be 4.1% without four-phonon scattering. Four-phonon collisions make 37% of the scattering of those that carry the heat.", "Half of the heat is carried by phonons below 49 cm⁻¹, and nine tenths below 140, in a spectrum that reaches 1537 and whose widest gap runs from 782 to 965. Half is carried by free paths of over 7.3 nm, in modes that hold 0.40% of the heat capacity. Half is carried by phonons that are faster than 3.1 km/s, and half by those that live longer than 2.3 ps. These medians follow whichever modes still carry the heat, so more scattering can raise them.", "By frequency, 50% of the heat is carried below 50 cm⁻¹, and from there, in steps of 25 cm⁻¹, the shares are 32, 5, 3, 0, 1, 2, 1 and 1%, with 5% above 250. By branch, counted from the lowest at each wavevector, the first 6 carry 14, 39, 29, 2, 2 and 0%, and the other 57 together 14%.", "These are the 8 modes with the largest shares of the heat on this mesh of 225 wavevectors, each with its number of equivalent wavevectors, its frequency, speed and lifetime, and their joint share: branch 3 at q = (0, 0, 1/3), ×2, 25 cm⁻¹, 3.8 km/s, 30 ps, 10.8%; branch 2 at q = (1/5, 0, 0), ×6, 38 cm⁻¹, 3.3 km/s, 7.1 ps, 10.3%; branch 3 at q = (1/5, 0, 0), ×6, 65 cm⁻¹, 5.5 km/s, 1.9 ps, 7.3%; branch 2 at q = (1/5, 0, 1/3), ×6, 42 cm⁻¹, 3.2 km/s, 6.5 ps, 6.9%; branch 2 at q = (0, 1/5, 1/3), ×6, 37 cm⁻¹, 3.2 km/s, 5.3 ps, 5.8%; branch 3 at q = (0, 1/5, 1/3), ×6, 67 cm⁻¹, 4.9 km/s, 2.0 ps, 5.1%; branch 3 at q = (1/5, 0, 1/3), ×6, 64 cm⁻¹, 5.2 km/s, 0.86 ps, 2.5%; branch 1 at q = (1/5, 0, 1/3), ×6, 29 cm⁻¹, 2.6 km/s, 2.6 ps, 1.9%. The modes nearest Γ also stand for the longer waves that the mesh misses, so their shares, and those of the lowest frequencies, depend on the mesh. The four-phonon rates are sampled at random, so the lifetime and share of a mode that is scattered mostly that way can be far off.", "It would be 56% higher without four-phonon scattering, 1% higher with one isotope of each element, and the same by relaxation times. Tunnelling between modes gives 40% of it, or 0.45 W/(m K), which is left out of the shares of the heat above. Our own correction for the longest sound waves, which phono3py's mesh samples poorly, gives 11% of the conductivity. In grains of 100 nm, whose walls scatter every phonon, it is 1.03 W/(m K), or 91% as much. That includes 0.45 W/(m K) of tunnelling, which was calculated again with the walls' scattering added to the modes' widths. Of the heat in those grains, tunnelling aside, half is carried below 60 cm⁻¹ and nine tenths below 176, and the lowest three branches carry 79%. With tunnelling, the conductivity within such a grain is 1.24 W/(m K) along a, 1.24 along b and 0.61 along c. Tunnelling isn't calculated again for the mean values without four-phonon scattering and with one isotope of each element, but is held at 0.45 W/(m K).", "By the fitted force constants, the lowest optical mode at Γ is 90 cm⁻¹, moving the atoms mostly along c, with 97% of its kinetic energy on Ba; and the lowest mode of the waves that double the cell, at q = (1/2, 0, 1/2), is 43 cm⁻¹, moving the atoms mostly along c, with 53% of its kinetic energy on Ba, 24% on O (14% on O1 and 11% on O2) and 19% on Cd. A mode can be low because its atoms are heavy, so these shares needn't show which atom is held most loosely.", "At 600 K its phonons are strongly damped. Heat then also shifts their frequencies, which is left out, and can change the value by a third or more. The widths and the four-phonon share may be too high, and the conductivity too low, since the crystal has stiff bonds, with phonons up to 1537 cm⁻¹, and where such bonds swing, as in a molecular ion, this method can overstate four-phonon scattering.", "A separate calculation of its harmonic spectrum, by frozen waves, found no imaginary mode at its own wavevectors."]}, "run_times": {"this_property": ["Drawing of randomly displaced supercells: 2 s on 4 vCPUs (AMD EPYC).", "r²SCAN single point, 50 runs: from 7 s (84 atoms, 4 k-points) to 18 s (105 atoms, 4 k-points) on 16 vCPUs (AMD EPYC), summing to 9.1 min.", "r²SCAN single point, 22 runs: from 14 s to 18 s (both of those: 63 atoms, 4 k-points) on 4 vCPUs (AMD EPYC), summing to 5.7 min.", "r²SCAN DFPT permittivity and Born charges with their ground state (21 atoms, 50 k-points, further k-points of its own for the field's response): 7 s on 16 vCPUs (AMD EPYC).", "phono3py and FourPhonon, phonon Boltzmann transport with three-phonon scattering and randomly sampled four-phonon processes, after a fit of force constants to given forces (21 atoms, 225 three-phonon q-points): 3.8 min on 16 vCPUs (AMD EPYC).", "Together these used 3.8 vCPU-hours."]}}